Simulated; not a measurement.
{"formula": "SrEu2Ti2O7", "space_group": "I4/mmm", "property": "effective masses", "method": {"name": "r²SCAN without spin–orbit coupling or phonons, as the bare bands' conductivity masses, averaged over each edge's carriers at 300 K", "program": "The DFT code and BoltzTraP2 26.3.1", "known_error": "We have no test on magnets or on bands as narrow as its holes', whose masses depend strongly on the functional, and whose real carriers often hop as small polarons."}, "notes": ["A carrier's mass is the harmonic mean over directions.", "The distance to the next band is the least at one k-point, among the states within 0.1 eV of the edge.", "The masses are averaged over magnetic domains.", "Spin–orbit coupling on its heavy atoms can change the masses markedly.", "The moments are held in their order, which a real crystal may have lost at 300 K. Another order, even of nearly the same energy, can halve or double a heavy mass.", "Values are capped at 50 mₑ. A heavier mass is only rough, and the interpolation's noise can make it far too light.", "r²SCAN puts europium's filled 4f states too high, so the holes here may be theirs where a real crystal's aren't.", "The remaining notes are on the crystal's structure and ground state.", "r²SCAN can make the volume of a compound of divalent Eu 5% too small.", "r²SCAN puts europium's filled 4f states too high, so the real gap may be much wider than r²SCAN's.", "r²SCAN can choose the wrong magnetic order, or give one to a crystal that really has none."], "caution": "Some of these results are doubtful; see the notes after them.", "structure": {"cell": {"a": 3.902, "c": 20.053}, "sites": [["Sr", "2a", 0, 0, 0], ["Eu", "4e", 0, 0, 0.1836], ["Ti", "4e", 0, 0, 0.4012], ["O", "2b", 0, 0, 0.5], ["O", "4e", 0, 0, 0.3023], ["O", "8g", 0, 0.5, 0.0988]], "relaxed_in": "r²SCAN", "starting_structure": "a calculated one from the Open Quantum Materials Database"}, "values": {"electron_mass_mₑ": 2.2, "electron_masses_by_direction_mₑ": {"in the ab plane": 1.6, "along c": 5.9}, "electron_density_of_states_mass_mₑ": 4.6, "effective_density_of_conduction_states_at_300_K_per_cm3": 2.5e+20, "distance_to_the_next_conduction_band_of_its_spin_eV": 0.0, "hole_mass_mₑ": 35, "hole_masses_by_direction_mₑ": {"in the ab plane": 24, "along c": "over 50"}, "hole_density_of_states_mass_mₑ": 24, "effective_density_of_valence_states_at_300_K_per_cm3": 2.9e+21, "distance_to_the_next_valence_band_of_its_spin_eV": 0.0}, "ground_state": {"method": "r²SCAN", "program": "dft", "energy_above_hull_meV_per_atom": 0, "magnetic_order": "antiferromagnetic"}, "notes_on_the_results": {"notes": ["Holes: 24.0 mₑ in the ab plane and 400 along c, with a harmonic mean of 34.9. Their density-of-states mass, with all bands and valleys, is 23.7 mₑ. At the edge's own wavevector, the next band of its spin lies 0.05 eV lower. Among the states within 0.1 eV of the edge, that vertical distance falls to zero.", "The gap of these bands, 0.11 eV, is well under HSE06's, 0.59, so their edges may be other states than the real ones, or have other shapes.", "The magnetic cell is twice as large as the crystal's primitive cell. That folds the bands, so the next band can be the same one, brought from another wavevector."]}, "run_times": {"this_property": ["r²SCAN single point with band energies, 7 runs (24 atoms, 400 k-points, spin-polarised): from 17 s (bands at 1 k-point) to 3.0 min (bands at 320 k-points) on 16 vCPUs, summing to 11 min.", "BoltzTraP2, band interpolation and Boltzmann transport (24 atoms, 36 bands, 480 irreducible k-points): 41 s on 4 vCPUs (AMD EPYC).", "Together these used 3.0 vCPU-hours."]}}